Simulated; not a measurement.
{"formula": "CdSc2Se4", "space_group": "Fd-3m", "property": "point defect", "of": {"defect": "Cd on Se's site"}, "method": {"name": "r²SCAN+rVV10 supercell at one k-point, searched from several starting structures in PBEsol, corrected for its size, and set against HSE06's band edges", "program": "VASP 6.6.1, with our DFT code for the band edges and the permittivity, and pydefect 0.10.1 for the correction"}, "notes": ["Charges from +2 to −4 were calculated, in a supercell of 56 atoms whose images lie 11.2 Å apart. There, at one mean-value k-point, away from Γ, VASP relaxed 14 defect structures with PBEsol, and then, with r²SCAN+rVV10, the best at each charge that the defect held. A relaxation stops, often at its first step in the second functional, once it is predicted to gain under 4 meV more in the first or 8 meV in the second, and that gain is counted. One that runs out of steps may have up to 50 meV left. The size correction (after Kumagai and Oba) uses a static permittivity of 15.5.", "Only the nearest neighbours are listed, so longer bonds may be left out."], "caution": "Some of these results are doubtful; see the notes after them.", "structure": {"origin_choice": 2, "cell": {"a": 11.229}, "sites": [["Cd", "8a", 0.125, 0.125, 0.125], ["Sc", "16d", 0.5, 0.5, 0.5], ["Se", "32e", 0.2596, 0.2596, 0.2596]], "relaxed_in": "r²SCAN+rVV10", "starting_structure": "a calculated one from the Materials Project"}, "values": {"host_band_gap_eV": 1.36, "stable_charges": null, "transition_levels": [{"charges": "+2/+1", "above_valence_band_eV": 1.3, "below_conduction_band_eV": 0.06, "kind": "shallow donor"}, {"charges": "+1/0", "above_valence_band_eV": 1.34, "below_conduction_band_eV": 0.01, "kind": "shallow donor"}], "formation_energy_with_fermi_level_at_valence_band_top_eV": {"+2": -0.19, "+1": 1.11, "0": 2.45}, "formation_energy_with_fermi_level_in_mid_gap_eV": 1.17, "growth_for_these_energies": {"favours_the_defect": "most", "chemical_potentials_from_elements_at_0_K_eV": {"Cd": 0.0, "Se": -1.47}, "in_equilibrium_with": ["elemental Cd", "solid Sc₂Se₃ from the Materials Project"]}, "opposite_growth": {"chemical_potentials_from_elements_at_0_K_eV": {"Cd": -1.47, "Se": 0.0}, "in_equilibrium_with": ["elemental Se", "solid Sc₂Se₃ from the Materials Project"], "adds_to_formation_energy_eV": 2.94}}, "ground_state": {"method": "r²SCAN+rVV10", "program": "our DFT code", "energy_above_hull_meV_per_atom": 0, "magnetic_order": "none"}, "notes_on_the_results": {"notes": ["Aligned by the mean electrostatic potential, HSE06's valence-band top lies 0.23 eV below r²SCAN+rVV10's, and its conduction-band bottom 0.27 eV above r²SCAN+rVV10's, whose gap is 0.86 eV with the supercell's settings. Unless it is said below, a deep level stays put while those edges move, so its depth changes by that edge's shift.", "The level (+2/+1) is shallow: no deeper state of its electron was found by a search that began in PBEsol, and a hydrogen-like model with a calculated band mass of 0.25 free-electron masses binds it by roughly 0.056 eV. The level (+1/0) is shallow: no deeper state of its electron was found by a search that began in PBEsol, and a hydrogen-like model with a calculated band mass of 0.25 free-electron masses binds it by roughly 0.014 eV.", "At a charge of +2, it has 1 Cd at 2.90 Å and 3 Sc at 3.23 to 3.30 Å, where Se had 1 Cd at 2.62 Å and 3 Sc at 2.70 Å, and lies 0.3 Å off the site.", "A separate search, for the crystal's doping limits, found this defect lower, with a formation energy at the valence-band top of −0.53 eV at a charge of +4. So which charges are stable isn't settled, nor is any level or energy that this undercuts.", "These numbers aren't settled, and are only for information. The charges that came out stable are +2, +1 and 0.", "With the Fermi level less than 0.10 eV above the valence-band top its energy is below zero, so it would form until it had pushed the Fermi level back.", "The remaining notes are on the crystal's structure and ground state.", "At its size, the gap in r²SCAN+rVV10 is typically 20 to 40% too narrow, by our tests, and can be under half the real one."], "on_the_method": {"known_error": "This sort of defect wasn't checked systematically, but donors' levels deeper than 0.1 eV were 0.4 eV from measured ones on average, and anion vacancies' 0.6 eV; formation energies were 0.5 eV off for Schottky and Frenkel pairs, nearly all in halides, and a like calculation of neutral oxygen vacancies was 0.8 eV off."}}, "run_times": {"this_property": ["Our DFT code, r²SCAN single point, 2 runs (14 atoms): 6 s (3×3×3 k-mesh) and 10 s (5×5×5 k-mesh) on 4 vCPUs (AMD EPYC).", "Our DFT code, r²SCAN single point with band energies, 2 runs (14 atoms, 4×4×4 k-mesh): 10 s (bands at 2 k-points) and 20 s (bands at 32 k-points) on 4 vCPUs (AMD EPYC).", "Our DFT code, HSE06 single point (14 atoms, 4×4×4 k-mesh): 33 s on 16 vCPUs (AMD EPYC 9R45).", "Our DFT code, r²SCAN single point with band energies (14 atoms, 4×4×4 k-mesh, bands at 4 k-points): 5 s on 4 vCPUs (AMD EPYC 9R45).", "Our DFT code, r²SCAN DFPT Γ-point phonons, permittivity and Born charges with their ground state (14 atoms, 4×4×4 k-mesh, 6×6×6 k-mesh for the density and further k-points of its own for the field's response): 2.4 min on 4 vCPUs (Intel Xeon 6975P-C).", "pydefect, finite-size charge corrections, 12 runs: 2 to 3 s each on 4 vCPUs, summing to 25 s.", "Its runs, timed or not, include those on the perfect crystal, and any on an element, but not those behind its hull of competing phases."]}}